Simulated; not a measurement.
{"formula": "ZnSiP2", "space_group": "I-42d", "property": "band gap under pressure", "method": {"name": "r²SCAN, from cells of slightly less and more volume with the shape and atoms relaxed, at 0 K", "program": "dft", "known_error": "In our tests of r²SCAN on nine mostly stiff crystals without moments, the gap's dE/d ln V was on average 1.0 eV from the measured one and its dE/dP 7 meV per GPa, though a soft crystal's error per GPa can be many times that."}, "notes": ["The remaining notes are on the crystal's structure and ground state.", "The gap in r²SCAN is typically 20 to 30% too narrow, by our tests."], "values": {"gap_slope_with_pressure_meV_per_GPa": -23.2, "gap_slope_with_log_volume_eV": 2.17, "least_direct_gap_slope_with_log_volume_eV": 2.17, "hydrostatic_bulk_modulus_GPa": 93.7}, "measured": ["Measured: bulk modulus 97.5 GPa (powder).", "Measured: pressure slope of the gap -20.5 meV/GPa (chalcopyrite, single crystal, 300 K, pseudodirect, lowest gap, up to 56 kbar, optical absorption under pressure)."], "structure": {"cell": {"a": 5.377, "c": 10.466}, "sites": [["Zn", "4a", 0, 0, 0], ["Si", "4b", 0, 0, 0.5], ["P", "8d", 0.2668, 0.25, 0.125]], "relaxed_in": "r²SCAN", "starting_structure": "a calculated one from the Open Quantum Materials Database"}, "ground_state": {"method": "r²SCAN", "program": "dft", "energy_above_hull_meV_per_atom": 0, "band_gap_eV": 1.55, "magnetic_order": "none"}, "notes_on_the_results": {"notes": ["With 2% less and more volume (steps of 0.02 in ln V), and the shape and atoms relaxed, the pressure changes by +1.96 and −1.79 GPa, which is a bulk modulus of 93.7 GPa. Each 1% of volume changes a by 0.34% and c by 0.31%.", "The r²SCAN gap changes by −44 meV when squeezed and by +43 meV when stretched, so dE/d ln V is 2.17 eV and dE/dP is −23.2 meV per GPa.", "The gap stays direct, so the least direct gap has nearly the same slope."]}, "run_times": {"this_property": ["r²SCAN relaxation in a fixed cell, 5 runs (8 atoms, 245 k-points): from 7 s (1 step) to 14 s (3 steps) on 4 vCPUs (AMD EPYC), summing to 56 s.", "r²SCAN single point with band energies, 3 runs (8 atoms, 75 k-points, bands at 40 k-points): 5 s each on 4 vCPUs (AMD EPYC), summing to 15 s.", "Together these used 4.7 vCPU-minutes."]}}